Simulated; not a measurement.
{"formula": "Ba2Ru2As2N", "space_group": "C2/m", "property": "electric field gradients and quadrupole couplings", "method": {"name": "r²SCAN", "program": "dft", "known_error": "In our tests on 74 crystals, 83 quadrupole couplings of various elements lay typically 10% from the measured ones, and within 25% four times in five, though small ones can be far off."}, "notes": ["The gradients are for atoms at rest. Vzz is the tensor's principal value of largest size. A coupling is the size of eQVzz/h, for the isotope's tabulated quadrupole moment Q (Stone, IAEA, INDC(NDS)-0833, 2021)."], "caution": "Some of these results are doubtful; see the notes after them.", "structure": {"cell": {"a": 11.68, "b": 4.117, "c": 7.616, "beta": 123.3}, "sites": [["Ba", "4i", 0.4401, 0, 0.6852], ["Ru", "4i", 0.1785, 0, 0.057], ["As", "4i", 0.1962, 0, 0.7532], ["N", "2a", 0, 0, 0]], "relaxed_in": "r²SCAN", "starting_structure": "a calculated one from the Alexandria database"}, "values": {"sites": {"Ba": {"Vzz_1e21_V_per_m2": 4.11, "asymmetry": 0.54, "isotope": "137Ba", "quadrupole_coupling_size_MHz": 23.5, "highest_NQR_line_MHz": 12.3}, "Ru": {"Vzz_1e21_V_per_m2": 2.32, "asymmetry": 0.24, "isotope": "101Ru", "quadrupole_coupling_size_MHz": 25.9, "highest_NQR_line_MHz": 7.67}, "As": {"Vzz_1e21_V_per_m2": -6.47, "asymmetry": 0.17, "Vzz_axis": "at 16° to its shortest bond (to Ru)", "isotope": "75As", "quadrupole_coupling_size_MHz": 48.6, "highest_NQR_line_MHz": 24.4}, "N": {"Vzz_1e21_V_per_m2": -1.82, "asymmetry": 0.88, "isotope": "14N", "quadrupole_coupling_size_MHz": 0.9, "highest_NQR_line_MHz": 0.874}}}, "ground_state": {"method": "r²SCAN", "program": "dft", "energy_above_hull_meV_per_atom": 18, "magnetic_order": "none"}, "notes_on_the_results": {"notes": ["By Löwdin's projections, As's p orbital along the axis of Vzz holds 1.25 electrons, and the two across it 1.18 each on average. These counts move charge from anions to cations, so they compare only between sites with like neighbours, and to about 0.03 electron. In our tests an imbalance of under 0.2 electron followed the gradient poorly.", "At Ba, Ru and N, a coarser mesh of k-points may change the gradient by up to a quarter, or by 0.04 × 10²¹ V/m² where it is small.", "Where the asymmetry is near 1, Vzz's sign and axis say little."]}, "run_times": {"this_property": ["r²SCAN single point with electric field gradients, 2 runs (7 atoms): 16 s (1,344 k-points) and 24 s (2,673 k-points) on 16 vCPUs (AMD EPYC).", "r²SCAN single point (7 atoms, 672 k-points): 12 s on 16 vCPUs (AMD EPYC).", "Together these used 14 vCPU-minutes."]}}